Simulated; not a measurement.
{"formula": "La2RuIrP2O2", "space_group": "P-4m2", "property": "orbital make-up of the electronic states", "method": {"name": "r²SCAN, with Löwdin's projections of the states", "program": "our DFT code", "known_error": "In our tests on 61 crystals, our DFT code and VASP agreed within 0.05 eV on a centre and 1 point on a share nine times in ten, but another choice of orbitals often changes a share by 10 to 60% of itself, and typically moves a centre by 0.1 eV, or by 0.3 for an early metal's d and 0.7 for a metal's p."}, "notes": ["Our DFT code projects the states on free atoms' orbitals, made orthogonal by Löwdin's method, and our own script averages over energy, so counts and shares are approximate.", "A shell's centre is the mean energy of the middle 80% of its filled states, over all its element's atoms, and its marks are the means around their 10% and 90% points. Its count includes its share of the bonds, so a formally empty shell has one too.", "What a shell has below the lowest energy that is counted, as in the 2s bands of N, O and F, is left out, so its count can be short.", "Energies are from the Fermi level, and states are counted down to −12 eV. A shell may have gaps between its marks, so its centre is a mean and needn't be a level. Weight in a distant band can pull a mark far out, and the centre too.", "Densities of states are of both spins, and are converged to about 5%, except beside narrow peaks and in dips. Those at the Fermi level are averaged over about 0.1 eV, so beside a steep edge they take in its tail.", "The rest of the states lies in shells that aren't named, such as most elements' outer s, or in no orbital, as between the atoms. Most metals' empty p shells aren't projected on, so their neighbours' counts and shares take in part of that weight.", "The d shell of La is wide enough to take in part of the neighbours' states, so its weight in the filled states and at the Fermi level can be too high.", "The f shell of La is empty in the free atom, so its count is mixed in from other states, and its weight in the filled states and at the Fermi level depends much on the projection.", "These states are calculated without spin–orbit coupling, which would split Ir 5d."], "structure": {"cell": {"a": 4.027, "c": 8.574}, "sites": [["La", "2g", 0, 0.5, 0.3552], ["Ru", "1a", 0, 0, 0], ["Ir", "1b", 0.5, 0.5, 0], ["P", "2g", 0, 0.5, 0.8605], ["O", "1c", 0.5, 0.5, 0.5], ["O", "1d", 0, 0, 0.5]], "relaxed_in": "r²SCAN", "starting_structure": "a calculated one from the Open Quantum Materials Database"}, "values": {"filled_shells": {"La 5d": {"electrons_per_atom": 1.4, "centre_eV": -4.43, "lower_mark_eV": -5.7, "upper_mark_eV": -1.9}, "La 4f": {"electrons_per_atom": 0.2, "centre_eV": -3.59, "lower_mark_eV": -4.9, "upper_mark_eV": -1.3}, "Ru 4d": {"electrons_per_atom": 7.3, "centre_eV": -3.2, "lower_mark_eV": -6.1, "upper_mark_eV": -1.3}, "Ir 5d": {"electrons_per_atom": 7.8, "centre_eV": -4.05, "lower_mark_eV": -6.4, "upper_mark_eV": -1.7}, "P 3p": {"electrons_per_atom": 3.4, "centre_eV": -4.87, "lower_mark_eV": -6.8, "upper_mark_eV": -1.7}, "O 2p": {"electrons_per_atom": 4.6, "centre_eV": -4.25, "lower_mark_eV": -5.1, "upper_mark_eV": -3.3}}, "states_at_the_fermi_level_per_eV_per_atom": 0.15, "mean_states_per_eV_per_atom_in_ranges_from_the_fermi_level": {"−1.5 to 0 eV": 0.22, "−0.3 to 0 eV": 0.13, "0 to 0.3 eV": 0.17, "0 to 1.5 eV": 0.45}, "shares_at_the_fermi_level_percent": {"P 3p": 27, "Ru 4d": 22, "La 5d": 16, "Ir 5d": 14, "La 4f": 5, "O 2p": 3, "the rest": 13}, "states_at_the_fermi_level_per_eV_per_atom_of_its_element": {"La 5d": 0.095, "La 4f": 0.03, "Ru 4d": 0.26, "Ir 5d": 0.17, "P 3p": 0.16, "O 2p": 0.019}}, "ground_state": {"method": "r²SCAN", "program": "our DFT code", "energy_above_hull_meV_per_atom": 0, "magnetic_order": "none"}, "notes_on_the_results": {"notes": ["Within 1.5 eV of the Fermi level the density of states, per eV and atom and averaged over about 0.1 eV, is highest (0.86) at +1.05 eV. Within 1.5 eV of the Fermi level it is lowest (0.11) at −0.45 eV."]}, "run_times": {"this_property": ["Our DFT code, r²SCAN single point with density of states (8 atoms, 324 k-points, 2,048-point k-mesh for the density of states): 63 s on 4 vCPUs (AMD EPYC)."]}}